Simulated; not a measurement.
{"formula": "YAm4O9", "space_group": "Imm2", "property": "magnetic ground state among collinear orders", "method": {"name": "r²SCAN", "program": "dft", "known_error": "On compounds of Ce, Yb and the actinides in our tests, it told rightly whether a magnet has a net moment or is an antiferromagnet in 29 of 41, and gave moments to 30 of 43 that have no magnetic order."}, "notes": ["The moments are spins alone, and a site's is that within a sphere whose radius is about 0.4 of its atom's shortest bond.", "A label such as Am1 counts that element's sites, in the structure's order.", "The values with spin–orbit coupling rest on a further run, with no atom moved and the spins started along c. All the others leave it out.", "The polarisation is averaged over about 0.1 eV.", "Nearly all the compounds of Am from which the hull is built are copies of like elements' compounds, so a missing competing phase is likelier than usual.", "A partly filled 5f shell has several states in r²SCAN, and a calculation can end in one that is up to 0.1 eV per atom above the lowest, with another gap and another ranking of the magnetic orders. In our tests against measurement, r²SCAN bound trivalent americium too weakly, by about 0.8 eV for each Am atom, and tetravalent by 0.4. So it can make americium divalent where it really isn't.", "The moments on americium are the spins alone, without the orbital moment, which opposes the spin and is usually as large or larger. The real moments on americium, and their order, may be quite different, or they may vanish.", "r²SCAN can give a metal moments that are too large, or that the real one lacks, and can choose the wrong order."], "caution": "Some of these results are doubtful; see the notes after them.", "values": {"magnetic_order": "ferromagnetic", "kind_of_order_is_decided_in_this_method": false, "net_moment_μB_per_formula_unit": 21.0, "magnetisation_T": 1.24, "site_moments_μB": {"Am1": 4.88, "Am2": 4.9, "O1": -0.06, "O2": -0.08, "O3": -0.11, "O4": -0.15, "O5": -0.13}, "spin_polarisation_at_fermi_level_percent": 100, "whole_band_gap_of_the_insulating_spin_eV": 4.05, "with_spin_orbit": {"sizes_of_spin_moments_μB": {"Am": 4.68}, "net_spin_moment_μB_per_formula_unit": 20.36}, "without_it_on_the_same_k_points": {"sizes_of_spin_moments_μB": {"Am": 4.89}, "net_spin_moment_μB_per_formula_unit": 21.0}, "list_of_orders": [{"order": "parallel spins", "energy_meV_per_magnetic_atom": 0}, {"order": "spins opposed in none of the Am1–Am2 pairs at 3.75 Å, none at 3.77 Å and all of the Am2–Am2 pairs at 4.02 Å", "energy_meV_per_magnetic_atom": 2.9}, {"order": "spins opposed in half of the Am1–Am2 pairs at 3.75 Å, half at 3.77 Å and all of the Am2–Am2 pairs at 4.02 Å", "energy_meV_per_magnetic_atom": 35}, {"order": "spins opposed in all of the Am1–Am2 pairs at 3.75 Å, half at 3.77 Å and all of the Am2–Am2 pairs at 4.02 Å", "energy_meV_per_magnetic_atom": 42}]}, "structure": {"cell": {"a": 3.787, "b": 19.206, "c": 5.423}, "sites": [["Y", "2a", 0, 0, 0], ["Am", "4d", 0, 0.1991, 0.0505], ["Am", "4d", 0, 0.3954, 0.0552], ["O", "2b", 0, 0.5, 0.2878], ["O", "4d", 0, 0.0824, 0.3039], ["O", "4d", 0, 0.1055, 0.7989], ["O", "4d", 0, 0.2957, 0.3016], ["O", "4d", 0, 0.3042, 0.8013]], "relaxed_in": "r²SCAN", "starting_structure": "a guess, made by putting other elements into another crystal's structure, with its cell estimated from like compounds, by learned potentials and a fit to DFT's volumes"}, "ground_state": {"method": "r²SCAN", "program": "dft", "energy_above_hull_meV_per_atom": 45}, "notes_on_the_results": {"notes": ["By their coarse meshes of k-points, the list's energies can be several meV off.", "The magnetic order is undecided, since the lowest states are too close to rank with confidence. One of them has opposed spins and no net moment, and the values are for another.", "This is the lowest state found from 20 collinear starts. The list's distances and energies, per Am, are from rougher runs with fewer k-points, on the structure relaxed from parallel spins. With the full k-points, and relaxed only where that promised a gain, the best other state lies 3.3 meV per Am higher. The list leaves out further states, from +37 up.", "It is a half-metal, with its gap in the minority spin. r²SCAN puts the filled 5f levels of americium too high and the empty ones too low, which can close a gap, and then makes its magnetic order and spin polarisation unreliable. Such salts are usually insulators, so the real crystal may well have a gap."]}}